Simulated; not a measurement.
{"formula": "La6Sn2Te3Se", "space_group": "C2/m", "property": "relaxed structure and formation energy", "method": {"name": "r²SCAN+rVV10", "program": "dft"}, "notes": ["A learned potential took the relaxation's first steps, and DFT finished it. No distortion of lower symmetry was looked for, except any that an order of spins or orbitals brings, so the crystal may be unstable against one.", "The values with spin–orbit coupling rest on a further run, with no atom moved. All the others leave it out.", "The hull is built from a list of measured and predicted phases of these elements, in the same method. Most of those were relaxed by a learned potential and then loosely by DFT, which in a few left the potential's cell as it was.", "The states at the Fermi level are averaged over about 0.1 eV.", "A label such as La1 counts that element's sites, in the structure's order.", "Our list of phases has no other structure of this formula, so none was compared."], "structure": {"cell": {"a": 19.919, "b": 4.571, "c": 9.117, "beta": 103.69}, "sites": [["La", "4i", 0.162, 0, 0.5873], ["La", "4i", 0.1689, 0, 0.0773], ["La", "4i", 0.4977, 0, 0.2605], ["Sn", "4i", 0.3353, 0, 0.1707], ["Te", "2a", 0, 0, 0], ["Te", "4i", 0.333, 0, 0.6658], ["Se", "2c", 0, 0, 0.5]], "relaxed_in": "r²SCAN+rVV10", "before_relaxation": {"source": "a calculated one from the Alexandria database", "space_group": "C2/m", "cell": {"a": 19.965, "b": 4.58, "c": 9.143, "beta": 103.7}, "sites": [["La", "4i", 0.1617, 0, 0.5857], ["La", "4i", 0.1685, 0, 0.0774], ["La", "4i", 0.4982, 0, 0.2617], ["Sn", "4i", 0.3352, 0, 0.171], ["Te", "2a", 0, 0, 0], ["Te", "4i", 0.3327, 0, 0.6665], ["Se", "2c", 0, 0, 0.5]]}}, "values": {"formation_energy_eV_per_atom": -1.647, "energy_above_hull_meV_per_atom": 19, "cohesive_energy_eV_per_atom": 5.19, "band_gap_eV": 0.0, "states_at_fermi_level_per_eV_per_atom": 0.37, "unenhanced_sommerfeld_coefficient_mJ_per_K2_per_mol_of_atoms": 0.87, "density_g_per_cm3": 6.31, "volume_Å3_per_atom": 33.61, "magnetic_order": "none", "formation_energy_with_spin_orbit_eV_per_atom": -1.646, "band_gap_with_spin_orbit_eV": 0.0, "states_at_fermi_level_with_spin_orbit_per_eV_per_atom": 0.37, "dimensions_of_bonding": 3, "is_polar": false, "nearest_neighbours_Å": {"La–Se": 3.14, "La–Sn": 3.14, "La–Te": 3.27}, "neighbours": {"La1": "1 Se at 3.14 Å, 2 Sn at 3.17 Å and 3 Te (2 at 3.27 and 1 at 3.31 Å) [LaSeTe₃, with angles of 87, 89, 91 and 178°]", "La2": "3 Sn (2 at 3.20 and 1 at 3.22 Å) and 3 Te (1 at 3.27 and 2 at 3.28 Å)", "La3": "1 Sn at 3.14 Å, 2 Se at 3.15 Å and 3 Te (1 at 3.28 and 2 at 3.30 Å)", "Sn": "6 La at 3.14 to 3.22 Å [octahedron]", "Te1 and Te2": "6 La at 3.27 to 3.31 Å [TeLa₆ octahedron, angles 87 to 93°]", "Se": "6 La (2 at 3.14 and 4 at 3.15 Å) [SeLa₆ octahedron]"}, "lowest_mixture_of_other_formulas": [{"formula": "La3SnTe2", "space_group": "C2/c", "share_of_atoms": 0.75, "formation_energy_eV_per_atom": -1.605, "structure_is_from": "Alexandria"}, {"formula": "La4SnSe3", "space_group": "I4/mmm", "share_of_atoms": 0.222, "formation_energy_eV_per_atom": -1.958, "structure_is_from": "Alexandria"}, {"formula": "LaSn", "space_group": "Cmcm", "share_of_atoms": 0.028, "formation_energy_eV_per_atom": -0.943, "structure_is_from": "the Materials Project"}], "energy_above_that_mixture_meV_per_atom": 19}, "notes_on_the_results": {"notes": ["Through its 3 Te and 1 Se, La1 shares edges with 5 La, and corners with 10 La (La–Se/Te–La 88 to 180°). Through its 3 Te, La2 shares edges with 3 La, and corners with 9 La (La–Te–La 88 to 180°). Through its 3 Te and 2 Se, La3 shares edges with 8 La, and corners with 9 La (La–Se/Te–La 88 to 180°). That count leaves out Sn.", "The formation energy is relative to double hcp La, grey Sn, trigonal Te and trigonal Se.", "No lower state came from starting with parallel spins. The first, coarse run had moments, which died in the relaxation."], "on_the_method": {"known_error": "On compounds with a large volume per atom in our tests, it missed measured formation enthalpies by 0.06 eV per atom and volumes by 1.7% on average. Its competing phases and elements may have used any of our builds. Put on one zero, their energies agreed within 0.13 meV per atom in nine of ten, but about one magnetic run in fifty ended in another state."}}, "run_times": {"relaxation_and_ground_state": ["The learned potential PET-MAD, first guess at the structure, which DFT may not use (12 atoms): 14 s on 4 vCPUs (AMD EPYC).", "r²SCAN+rVV10 single point (12 atoms, 24 k-points, spin-polarised): 23 s on 4 vCPUs (AMD EPYC).", "r²SCAN+rVV10 single point, 4 runs (12 atoms): from 7 s (96 k-points, light settings) to 25 s (96 k-points, spin-polarised, light settings) on 16 vCPUs, summing to 67 s.", "r²SCAN+rVV10 relaxation, 2 runs (12 atoms, 96 k-points, spin-polarised, 5 steps): 34 to 40 s each on 16 vCPUs (AMD EPYC).", "r²SCAN+rVV10 single point with band energies (12 atoms, 135 k-points, bands at 196 k-points): 26 s on 16 vCPUs (AMD EPYC).", "r²SCAN+rVV10 single point with density of states (12 atoms, 80 k-points, 640-point k-mesh for the density of states): 25 s on 16 vCPUs (AMD EPYC).", "r²SCAN+rVV10+SOC single point with density of states (12 atoms, 80 k-points, 640-point k-mesh for the density of states): 81 s on 16 vCPUs (AMD EPYC).", "Together these used 75 vCPU-minutes."]}}